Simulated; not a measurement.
{"formula": "CuCdPtO4", "space_group": "Imma", "property": "refractive index and optical absorption", "method": {"name": "r²SCAN by independent particles, moved to HSE06's gap, without excitons, local fields, phonons or spin–orbit coupling", "program": "dft", "known_error": "We have no test on magnets, and in our tests on 54 other crystals with direct gaps over 1.2 eV, it missed the refractive index measured below the gap by 3% on average."}, "notes": ["The onsets share the error of HSE06's gap. In our tests on nine magnetic oxides of copper, HSE06's gap was always wider than the measured one, by 1.4 eV on average.", "The remaining notes are on the crystal's structure and ground state.", "r²SCAN binds monovalent Cu in oxides too weakly against divalent Cu and the metal, by about 0.1 eV for each Cu atom in our test against measurement. So it makes Cu₂O unstable against CuO and Cu, though the real one is stable.", "r²SCAN can choose the wrong magnetic order, or give one to a crystal that really has none."], "caution": "Some of these results are doubtful; see the notes after them.", "structure": {"cell": {"a": 5.793, "b": 6.224, "c": 9.523}, "sites": [["Cu", "4c", 0.25, 0.25, 0.25], ["Cd", "4e", 0, 0.25, 0.6627], ["Pt", "4a", 0, 0, 0], ["O", "8h", 0, 0.0418, 0.2106], ["O", "8i", 0.2224, 0.25, 0.9918]], "relaxed_in": "r²SCAN", "starting_structure": "a calculated one from the Alexandria database"}, "values": {"refractive_index_at_long_wavelengths": 2.35, "electronic_permittivity": 5.53, "refractive_index_at_589_nm": 2.49, "refractive_index_at_589_nm_by_polarisation": {"along a": 2.48, "along b": 2.58, "along c": 2.42}, "birefringence_at_long_wavelengths": 0.135, "birefringence_at_589_nm": 0.161, "abbe_number": 10, "onset_of_direct_absorption_at_1_per_μm_eV": 2.9, "onset_above_band_gap_eV": 0.12, "onset_of_direct_absorption_at_10_per_μm_eV": 3.07, "direct_absorption_at_589_nm_per_μm": 0, "efficiency_of_an_ideal_solar_cell_0.5_μm_thick_by_direct_absorption_percent": 5.6}, "ground_state": {"method": "r²SCAN", "program": "dft", "energy_above_hull_meV_per_atom": 22, "magnetic_order": "antiferromagnetic"}, "notes_on_the_results": {"notes": ["Every transition is moved up by 1.52 eV, which makes the least direct gap 2.85 eV, as in HSE06. The band gap in HSE06 is 2.78 eV, and without phonons nothing is absorbed between the two.", "The transition across r²SCAN's least direct gap is forbidden or nearly so: its Kane energy 2|p|²/m is under 0.01 eV. The first transition at that point whose mean Kane energy is 1 eV or more lies 2.81 eV higher.", "The polarisations' onsets lie close together: their spread, from where one reaches 1 per μm to where all do, is 0.06 eV.", "Up to 10 eV, the mean ε₂, smoothed by 0.1 eV, has peaks of 3.4 at 3.2 eV, 6.0 at 5.6 eV, 7.1 at 6.5 eV and 5.3 at 8.5 eV.", "Sunlight (AM1.5G) offers 3.2 mA/cm² above the band gap of 2.78 eV, of which a film 500 nm thick on a mirror, with no reflection at its front, absorbs 2.5 by direct transitions. With only the radiative loss of a perfect absorber with that gap, a film's efficiency would be 5.6%. That is as uncertain as the absorption near the edge.", "The shift exceeds the gap that it corrects, so the strength of the absorption near the edge is uncertain. Where that absorption is strong, the index is uncertain too, even at long wavelengths. In a magnet one shift for all transitions is crude, and those within an ion's own shell, which colour many such crystals, are missing. Its magnetic order, with its orbitals, has less symmetry than the given structure, and so adds to any difference between polarisations. Domains, or warmth, would average that part out. If p, d or f levels of Pt form a band edge, spin–orbit coupling mixes them, which can brighten a weak or forbidden transition, though not one that parity forbids.", "The order of its spins splits polarisations that the given structure makes alike, so the spread of the onsets is unsure, and the birefringence may owe something to that order.", "The remaining notes are on the crystal's structure and ground state.", "Without a U, the gap in r²SCAN of a compound with moments on an open d shell can be several times too narrow."]}, "run_times": {"this_property": ["HSE06 single point with band energies (28 atoms, 30 k-points, bands at 7 k-points, spin-polarised): 2.0 min on 16 vCPUs (AMD EPYC).", "r²SCAN single point with independent-particle optics (28 atoms, 128 k-points, 64-point k-mesh for the optics, 259 bands, k·p interpolation between the k-points, spin-polarised): 4.3 min on 16 vCPUs (Intel Xeon).", "r²SCAN single point with independent-particle optics (28 atoms, 128 k-points, 1 k-point for the optics, 56 empty bands, spin-polarised): 2.2 min on 16 vCPUs (Intel Xeon).", "Together these used 2.3 vCPU-hours."]}}